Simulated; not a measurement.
{"pair": "Ar–Sb", "atomic_numbers": [18, 51], "series": ["Short-range repulsion between Ar and another atom", "Short-range repulsion between Sb and another atom"], "about": "The energy of two neutral atoms as they're pushed together, over that of the separate atoms in the same method. It sets how an ion scatters and slows in plasma etching, sputtering and implantation. Each value is that of the lowest electronic state found with the nuclei at rest. A real collision can be too fast to stay in that state, and can eject electrons, and in a solid the neighbours change the last few eV.", "method": "All-electron calculations in PySCF, spin-unrestricted, with scalar relativity (spin-free X2C), Gaussian nuclei, density fitting and no spin–orbit coupling. The basis is Dyall's uncontracted all-electron triple-zeta one, to which we added even-tempered diffuse functions, and d and f functions in its gaps. It has no counterpoise correction. Of the functionals, r²SCAN is the main one, and only ωB97M-V has a term for dispersion.", "search": "At each distance r²SCAN searched the spins and the numbers of filled σ, π, δ and φ orbitals, in the like double-zeta basis, with real orbitals and the symmetry C2v. It moved one electron at a time, tried the neighbouring distances' configurations and orbitals, and tried opposite spins on the two atoms. The other methods ranked up to twelve of its configurations within 2 eV of its lowest, in that basis. Its own lowest few and each of theirs were then run in the triple-zeta basis, where each method gives its lowest. They all start from r²SCAN's orbitals, so they can miss a state that it puts higher or lacks, as where Hartree–Fock would part the two spins further, or slide into another of the same symmetry. No solution's stability was tested, so one may be a saddle point, and too high. For each free atom, up to eight within 2 eV were run in every method. A d-block atom was also run from every high-spin filling of its s and d orbitals, and of their hybrids. Under about 100 eV, Hartree–Fock then made a like search of its own for the pair, and gives the lower of its two results. MP2 and CCSD(T) weren't run on that search's states.", "correlated_methods": "CCSD(T) is unrestricted MP2 in the triple-zeta basis, plus the difference between CCSD(T) and MP2 in the double-zeta one, without its highest empty orbitals. For the pair it's the lowest over the configurations that are lowest in r²SCAN, ωB97M-V or MP2. A run with an amplitude over 0.6 has broken down, and isn't counted, for the pair or for an atom. CCSD(T) also needs the same Hartree–Fock determinant in both bases. So under 100 eV it isn't given where a jump in the difference between their MP2 correlation energies suggests otherwise, as at about 0.2% of points. MP2 and CCSD(T) correlate the outer 23 of the 69 electrons, and are given only at distances where a gap still lies between those and the rest. In MP2 tests of four heavy pairs that freeze shallow shells, that raised the repulsion by up to 4% at 20 to 110 eV, and by up to 16% at a few eV.", "formulas": "ZBL, Kr–C and Molière aren't calculations of this pair. They're the general screened Coulomb formulas that simulators of sputtering and implantation use, with the last two on Firsov's screening length, as in SDTrimSP's manual (Mutzke et al., report IPP 2019-02).", "numerical_checks": "A sample of 89 pairs was searched again, about twice as widely. Atoms with open d shells are the hardest to search, and there is one such atom in 39 of those pairs, and two in 14. Of the sample's 1845 distances, the second search was over 0.05 eV lower at 5 (at worst by 0.08 eV, for Mg–La at 2.2 Å, or 4% of its energy of 2.11 eV), and the first at 4 (at worst by 0.12 eV, for Br–Zr at 2 Å, or 7.1% of its energy of -1.67 eV). At 24 test geometries of 12 pairs, a much finer grid, exact integrals on the same density, and dropping fewer nearly dependent functions each moved r²SCAN's repulsion by at most 0.004 eV, and at most 0.7%.", "lab_check": "This sort of pair hasn't been checked against measurements, which we have only for pairs of noble gases. Pairs of noble gases missed our check against 26 curves of 14 pairs, which were fitted to the scattering of fast beams between 1954 and 1974, and mostly come from one review (Leonas, Sov. Phys. Usp. 15, 266 (1973)). At the middles of those curves, from 0.4 to 78 eV, r²SCAN's closest approach is off by a mean 5.4% (the mark was 5%, the signed mean is +3.7% and the worst 13%), CCSD(T)'s by 5.4% and the ZBL formula's by 9.7%. In its changes between pairs, of a mean 0.61 Å, r²SCAN is off by 21% (the mark was a third), with the right sign in 219 of the 222 over 0.1 Å.", "free_atoms_in_r²SCAN": {"Ar": {"spin": 0, "highest_filled_level_eV": -10.71}, "Sb": {"spin": 3, "highest_filled_level_eV": -5.83}}, "energies_eV": [{"distance_Å": 0.25, "r²SCAN": 9557.9, "LDA": 9534.2, "PBE0": 9553.5, "ωB97M-V": 9559.0, "Hartree–Fock": 9573.7, "ZBL": 9596.3, "Kr–C": 9353.9, "Molière": 9370.2}, {"distance_Å": 0.3, "r²SCAN": 6367.7, "LDA": 6346.9, "PBE0": 6364.4, "ωB97M-V": 6368.9, "Hartree–Fock": 6384.6, "ZBL": 6222.3, "Kr–C": 6099.1, "Molière": 6329.9}, {"distance_Å": 0.35, "r²SCAN": 4303.0, "LDA": 4286.0, "PBE0": 4300.2, "ωB97M-V": 4304.0, "Hartree–Fock": 4316.0, "ZBL": 4211.2, "Kr–C": 4141.6, "Molière": 4474.8}, {"distance_Å": 0.4, "r²SCAN": 3024.3, "LDA": 3009.6, "PBE0": 3022.4, "ωB97M-V": 3025.6, "Hartree–Fock": 3037.0, "MP2": 3030.8, "CCSD(T)": 3031.7, "ZBL": 2947.2, "Kr–C": 2900.9, "Molière": 3266.1}, {"distance_Å": 0.45, "r²SCAN": 2199.9, "LDA": 2186.7, "PBE0": 2198.5, "ωB97M-V": 2201.3, "Hartree–Fock": 2212.3, "MP2": 2206.6, "CCSD(T)": 2207.3, "ZBL": 2118.9, "Kr–C": 2083.1, "Molière": 2439.3}, {"distance_Å": 0.5, "r²SCAN": 1648.8, "LDA": 1637.5, "PBE0": 1647.6, "ωB97M-V": 1650.3, "Hartree–Fock": 1660.0, "MP2": 1655.2, "CCSD(T)": 1655.8, "ZBL": 1557.4, "Kr–C": 1527.1, "Molière": 1853.1}, {"distance_Å": 0.6, "r²SCAN": 976.6, "LDA": 967.5, "PBE0": 975.5, "ωB97M-V": 977.5, "Hartree–Fock": 985.7, "MP2": 981.0, "CCSD(T)": 981.5, "ZBL": 886.0, "Kr–C": 862.7, "Molière": 1108.4}, {"distance_Å": 0.7, "r²SCAN": 581.7, "LDA": 575.1, "PBE0": 580.8, "ωB97M-V": 582.6, "Hartree–Fock": 587.7, "MP2": 583.9, "CCSD(T)": 584.3, "ZBL": 531.1, "Kr–C": 513.3, "Molière": 685.2}, {"distance_Å": 0.8, "r²SCAN": 362.1, "LDA": 357.1, "PBE0": 361.6, "ωB97M-V": 362.9, "Hartree–Fock": 367.0, "MP2": 363.3, "CCSD(T)": 363.8, "ZBL": 330.9, "Kr–C": 317.5, "Molière": 433.1}, {"distance_Å": 0.9, "r²SCAN": 237.5, "LDA": 233.2, "PBE0": 237.0, "ωB97M-V": 237.9, "Hartree–Fock": 241.8, "MP2": 237.8, "CCSD(T)": 238.3, "ZBL": 212.5, "Kr–C": 202.3, "Molière": 278.3}, {"distance_Å": 1.0, "r²SCAN": 161.1, "LDA": 157.5, "PBE0": 160.7, "ωB97M-V": 161.5, "Hartree–Fock": 165.2, "MP2": 161.4, "CCSD(T)": 161.9, "ZBL": 139.8, "Kr–C": 131.8, "Molière": 181.1}, {"distance_Å": 1.1, "r²SCAN": 111.4, "LDA": 108.3, "PBE0": 111.1, "ωB97M-V": 111.8, "Hartree–Fock": 115.2, "MP2": 111.7, "CCSD(T)": 112.2, "ZBL": 93.97, "Kr–C": 87.34, "Molière": 119.1}, {"distance_Å": 1.2, "r²SCAN": 77.36, "LDA": 74.63, "PBE0": 77.09, "ωB97M-V": 77.64, "Hartree–Fock": 80.84, "MP2": 77.58, "CCSD(T)": 78.04, "ZBL": 64.33, "Kr–C": 58.65, "Molière": 78.94}, {"distance_Å": 1.3, "r²SCAN": 53.5, "LDA": 51.14, "PBE0": 53.28, "ωB97M-V": 53.73, "Hartree–Fock": 56.57, "MP2": 53.72, "CCSD(T)": 54.1, "ZBL": 44.78, "Kr–C": 39.8, "Molière": 52.7}, {"distance_Å": 1.4, "r²SCAN": 36.86, "LDA": 34.83, "PBE0": 36.68, "ωB97M-V": 37.03, "Hartree–Fock": 39.51, "MP2": 37.09, "CCSD(T)": 37.38, "ZBL": 31.65, "Kr–C": 27.23, "Molière": 35.39}, {"distance_Å": 1.5, "r²SCAN": 25.39, "LDA": 23.65, "PBE0": 25.25, "ωB97M-V": 25.5, "Hartree–Fock": 27.67, "MP2": 25.63, "CCSD(T)": 25.84, "ZBL": 22.68, "Kr–C": 18.76, "Molière": 23.89}, {"distance_Å": 1.6, "r²SCAN": 17.57, "LDA": 16.06, "PBE0": 17.46, "ωB97M-V": 17.63, "Hartree–Fock": 19.55, "MP2": 17.82, "CCSD(T)": 17.96, "ZBL": 16.47, "Kr–C": 12.99, "Molière": 16.2}, {"distance_Å": 1.8, "r²SCAN": 8.678, "LDA": 7.488, "PBE0": 8.598, "ωB97M-V": 8.66, "Hartree–Fock": 10.23, "MP2": 8.952, "CCSD(T)": 8.992, "ZBL": 8.989, "Kr–C": 6.318, "Molière": 7.53}, {"distance_Å": 2.0, "r²SCAN": 4.621, "LDA": 3.642, "PBE0": 4.556, "ωB97M-V": 4.544, "Hartree–Fock": 5.905, "MP2": 4.902, "CCSD(T)": 4.875, "ZBL": 5.102, "Kr–C": 3.115, "Molière": 3.545}, {"distance_Å": 2.2, "r²SCAN": 2.792, "LDA": 1.96, "PBE0": 2.729, "ωB97M-V": 2.66, "Hartree–Fock": 3.873, "MP2": 3.061, "CCSD(T)": 2.987, "ZBL": 2.989, "Kr–C": 1.552, "Molière": 1.686}, {"distance_Å": 2.4, "r²SCAN": 1.994, "LDA": 1.274, "PBE0": 1.927, "ωB97M-V": 1.811, "Hartree–Fock": 2.672, "MP2": 2.1, "CCSD(T)": 2.127, "ZBL": 1.795, "Kr–C": 0.78, "Molière": 0.808}, {"distance_Å": 2.6, "r²SCAN": 1.139, "LDA": 0.768, "PBE0": 1.133, "ωB97M-V": 1.169, "Hartree–Fock": 1.618, "MP2": 1.18, "CCSD(T)": 1.234, "ZBL": 1.099, "Kr–C": 0.395, "Molière": 0.39}, {"distance_Å": 2.8, "r²SCAN": 0.632, "LDA": 0.355, "PBE0": 0.632, "ωB97M-V": 0.641, "Hartree–Fock": 0.973, "MP2": 0.646, "CCSD(T)": 0.689, "ZBL": 0.683, "Kr–C": 0.201, "Molière": 0.19}, {"distance_Å": 3.0, "r²SCAN": 0.343, "LDA": 0.138, "PBE0": 0.347, "ωB97M-V": 0.34, "Hartree–Fock": 0.581, "MP2": 0.341, "CCSD(T)": 0.373, "ZBL": 0.43, "Kr–C": 0.103, "Molière": 0.093}, {"distance_Å": 3.25, "r²SCAN": 0.152, "LDA": 0.013, "PBE0": 0.158, "ωB97M-V": 0.144, "Hartree–Fock": 0.302, "MP2": 0.14, "CCSD(T)": 0.161, "ZBL": 0.244, "Kr–C": 0.045, "Molière": 0.038}, {"distance_Å": 3.5, "r²SCAN": 0.061, "LDA": -0.032, "PBE0": 0.068, "ωB97M-V": 0.053, "Hartree–Fock": 0.155, "MP2": 0.047, "CCSD(T)": 0.06, "ZBL": 0.14, "Kr–C": 0.02, "Molière": 0.016}, {"distance_Å": 3.75, "r²SCAN": 0.02, "LDA": -0.042, "PBE0": 0.026, "ωB97M-V": 0.013, "Hartree–Fock": 0.078, "MP2": 0.006, "CCSD(T)": 0.015, "ZBL": 0.081, "Kr–C": 0.009, "Molière": 0.007}], "closest_approach": {"about": "The turning point of a head-on collision with that energy in the centre-of-mass frame, by interpolating each method's energies.", "values": [{"energy_eV": 1, "distance_Å": {"r²SCAN": 2.645, "LDA": 2.503, "PBE0": 2.644, "ωB97M-V": 2.657, "Hartree–Fock": 2.789, "MP2": 2.656, "CCSD(T)": 2.674, "ZBL": 2.639, "Kr–C": 2.328, "Molière": 2.342}, "formulas'_errors_in_%_of_r²SCAN's_distance": {"ZBL": -0.2, "Kr–C": -12.0, "Molière": -11.5}, "of_the_methods_but_Hartree–Fock": {"spread_in_%_of_r²SCAN's_distance": 6.5, "against_ZBL": "they disagree on the sign"}}, {"energy_eV": 3, "distance_Å": {"r²SCAN": 2.166, "LDA": 2.058, "PBE0": 2.157, "ωB97M-V": 2.15, "Hartree–Fock": 2.341, "MP2": 2.21, "CCSD(T)": 2.198, "ZBL": 2.199, "Kr–C": 2.011, "Molière": 2.045}, "formulas'_errors_in_%_of_r²SCAN's_distance": {"ZBL": 1.5, "Kr–C": -7.2, "Molière": -5.6}, "of_the_methods_but_Hartree–Fock": {"spread_in_%_of_r²SCAN's_distance": 7.0, "against_ZBL": "they disagree on the sign"}}, {"energy_eV": 10, "distance_Å": {"r²SCAN": 1.758, "LDA": 1.723, "PBE0": 1.756, "ωB97M-V": 1.758, "Hartree–Fock": 1.808, "MP2": 1.766, "CCSD(T)": 1.768, "ZBL": 1.764, "Kr–C": 1.672, "Molière": 1.726}, "formulas'_errors_in_%_of_r²SCAN's_distance": {"ZBL": 0.3, "Kr–C": -4.9, "Molière": -1.9}, "of_the_methods_but_Hartree–Fock": {"spread_in_%_of_r²SCAN's_distance": 2.5, "against_ZBL": "they disagree on the sign"}}, {"energy_eV": 30, "distance_Å": {"r²SCAN": 1.455, "LDA": 1.439, "PBE0": 1.454, "ωB97M-V": 1.456, "Hartree–Fock": 1.477, "MP2": 1.457, "CCSD(T)": 1.459, "ZBL": 1.416, "Kr–C": 1.374, "Molière": 1.442}, "formulas'_errors_in_%_of_r²SCAN's_distance": {"ZBL": -2.7, "Kr–C": -5.6, "Molière": -0.9}, "of_the_methods_but_Hartree–Fock": {"spread_in_%_of_r²SCAN's_distance": 1.4, "against_ZBL": "all stop the atoms farther apart"}}, {"energy_eV": 100, "distance_Å": {"r²SCAN": 1.13, "LDA": 1.121, "PBE0": 1.129, "ωB97M-V": 1.131, "Hartree–Fock": 1.14, "MP2": 1.13, "CCSD(T)": 1.132, "ZBL": 1.084, "Kr–C": 1.067, "Molière": 1.142}, "formulas'_errors_in_%_of_r²SCAN's_distance": {"ZBL": -4.0, "Kr–C": -5.6, "Molière": 1.1}, "of_the_methods_but_Hartree–Fock": {"spread_in_%_of_r²SCAN's_distance": 0.9, "against_ZBL": "all stop the atoms farther apart"}}, {"energy_eV": 300, "distance_Å": {"r²SCAN": 0.843, "LDA": 0.84, "PBE0": 0.843, "ωB97M-V": 0.844, "Hartree–Fock": 0.847, "MP2": 0.844, "CCSD(T)": 0.844, "ZBL": 0.822, "Kr–C": 0.812, "Molière": 0.883}, "formulas'_errors_in_%_of_r²SCAN's_distance": {"ZBL": -2.6, "Kr–C": -3.7, "Molière": 4.7}, "of_the_methods_but_Hartree–Fock": {"spread_in_%_of_r²SCAN's_distance": 0.5, "against_ZBL": "all stop the atoms farther apart"}}, {"energy_eV": 1000, "distance_Å": {"r²SCAN": 0.595, "LDA": 0.594, "PBE0": 0.595, "ωB97M-V": 0.596, "Hartree–Fock": 0.597, "MP2": 0.596, "CCSD(T)": 0.596, "ZBL": 0.578, "Kr–C": 0.573, "Molière": 0.621}, "formulas'_errors_in_%_of_r²SCAN's_distance": {"ZBL": -3.0, "Kr–C": -3.7, "Molière": 4.3}, "of_the_methods_but_Hartree–Fock": {"spread_in_%_of_r²SCAN's_distance": 0.5, "against_ZBL": "all stop the atoms farther apart"}}, {"energy_eV": 3000, "distance_Å": {"r²SCAN": 0.4012, "LDA": 0.4005, "PBE0": 0.4011, "ωB97M-V": 0.4013, "Hartree–Fock": 0.4018, "MP2": 0.4015, "CCSD(T)": 0.4016, "ZBL": 0.3974, "Kr–C": 0.3951, "Molière": 0.4142}, "formulas'_errors_in_%_of_r²SCAN's_distance": {"ZBL": -0.9, "Kr–C": -1.5, "Molière": 3.2}, "of_the_methods_but_Hartree–Fock": {"spread_in_%_of_r²SCAN's_distance": 0.3, "against_ZBL": "all stop the atoms farther apart"}}]}, "momentum_transfer_cross_section": {"about": "The classical scattering integral of 1 − cos θ over the impact area, at that energy in the centre-of-mass frame, by our own quadrature. A calculated curve counts only where it's positive, so the pair's attraction is left out. The nuclear stopping is the energy that the moving atom loses to one at rest, integrated over the impact area, and so is that area times half its loss in a head-on collision. It's for the elements' mean masses, and leaves out electronic stopping.", "values": [{"energy_eV": 100, "area_Å²": {"r²SCAN": 4.71, "LDA": 4.64, "PBE0": 4.7, "ωB97M-V": 4.72, "Hartree–Fock": 4.8, "MP2": 4.71, "CCSD(T)": 4.73, "ZBL": 4.34, "Kr–C": 4.19, "Molière": 4.73}, "formulas'_errors_in_%_of_r²SCAN's_area": {"ZBL": -7.8, "Kr–C": -11.1, "Molière": 0.5}, "nuclear_stopping": {"Ar on Sb": {"energy_in_the_laboratory_eV": 133, "eV_Å²": {"r²SCAN": 233.0, "ZBL": 215.0}}, "Sb on Ar": {"energy_in_the_laboratory_eV": 405, "eV_Å²": {"r²SCAN": 709.0, "ZBL": 654.0}}}}, {"energy_eV": 300, "area_Å²": {"r²SCAN": 2.75, "LDA": 2.73, "PBE0": 2.75, "ωB97M-V": 2.76, "Hartree–Fock": 2.78, "MP2": 2.76, "CCSD(T)": 2.76, "ZBL": 2.57, "Kr–C": 2.51, "Molière": 2.94}, "formulas'_errors_in_%_of_r²SCAN's_area": {"ZBL": -6.7, "Kr–C": -8.9, "Molière": 6.6}, "nuclear_stopping": {"Ar on Sb": {"energy_in_the_laboratory_eV": 398, "eV_Å²": {"r²SCAN": 408.0, "ZBL": 381.0}}, "Sb on Ar": {"energy_in_the_laboratory_eV": 1214, "eV_Å²": {"r²SCAN": 1240.0, "ZBL": 1160.0}}}}, {"energy_eV": 1000, "area_Å²": {"r²SCAN": 1.4, "LDA": 1.39, "PBE0": 1.4, "ωB97M-V": 1.4, "Hartree–Fock": 1.41, "MP2": 1.4, "CCSD(T)": 1.4, "ZBL": 1.32, "Kr–C": 1.3, "Molière": 1.54}, "formulas'_errors_in_%_of_r²SCAN's_area": {"ZBL": -5.5, "Kr–C": -7.1, "Molière": 10.2}, "nuclear_stopping": {"Ar on Sb": {"energy_in_the_laboratory_eV": 1328, "eV_Å²": {"r²SCAN": 692.0, "ZBL": 654.0}}, "Sb on Ar": {"energy_in_the_laboratory_eV": 4048, "eV_Å²": {"r²SCAN": 2110.0, "ZBL": 1990.0}}}}, {"energy_eV": 3000, "area_Å²": {"r²SCAN": 0.681, "LDA": 0.678, "PBE0": 0.681, "ωB97M-V": 0.682, "Hartree–Fock": 0.684, "MP2": 0.683, "CCSD(T)": 0.683, "ZBL": 0.657, "Kr–C": 0.649, "Molière": 0.741}, "formulas'_errors_in_%_of_r²SCAN's_area": {"ZBL": -3.6, "Kr–C": -4.7, "Molière": 8.8}, "nuclear_stopping": {"Ar on Sb": {"energy_in_the_laboratory_eV": 3984, "eV_Å²": {"r²SCAN": 1010.0, "ZBL": 974.0}}, "Sb on Ar": {"energy_in_the_laboratory_eV": 12144, "eV_Å²": {"r²SCAN": 3080.0, "ZBL": 2970.0}}}}]}, "electronic_states": {"about": "In r²SCAN. The screening is the energy as a share of the bare nuclei's repulsion. The spin is the excess of electrons with one spin over those with the other, or 2S. Where S² is well over S(S + 1), the determinant mixes several spin states, and its spin needn't be the true ground state's. Other methods' spins are given where their lowest configuration's differs. A dipole is positive if the second atom's end is. The next configuration's energy is over the lowest's, and is given only where one that was run lies within 1 eV. It has to differ in its numbers of σ, π, δ or φ electrons, or of doubly filled orbitals.", "values": [{"distance_Å": 0.25, "screening": 0.181, "electrons": "28 σ, 28 π, 12 δ, 1 φ", "spin": 1, "S²": 0.75, "highest_filled_level_eV": -2.07, "dipole_D": 3.02, "starts_tried": 13}, {"distance_Å": 0.3, "screening": 0.145, "electrons": "29 σ, 28 π, 12 δ", "spin": 1, "S²": 0.78, "highest_filled_level_eV": -2.3, "dipole_D": 4.11, "next_configuration_eV": 0.61, "starts_tried": 11}, {"distance_Å": 0.35, "screening": 0.114, "electrons": "29 σ, 28 π, 12 δ", "spin": 1, "S²": 0.75, "highest_filled_level_eV": -2.53, "dipole_D": 3.72, "next_configuration_eV": 0.95, "starts_tried": 9}, {"distance_Å": 0.4, "screening": 0.0915, "electrons": "29 σ, 28 π, 12 δ", "spin": 1, "S²": 0.75, "highest_filled_level_eV": -2.32, "dipole_D": 4.22, "next_configuration_eV": 0.01, "starts_tried": 17}, {"distance_Å": 0.45, "screening": 0.0749, "electrons": "28 σ, 29 π, 12 δ", "spin": 1, "S²": 0.76, "highest_filled_level_eV": -2.14, "dipole_D": -3.19, "spin_in_other_methods": {"Hartree–Fock": 3}, "starts_tried": 20}, {"distance_Å": 0.5, "screening": 0.0624, "electrons": "28 σ, 30 π, 11 δ", "spin": 3, "S²": 3.76, "highest_filled_level_eV": -3.15, "dipole_D": -3.58, "spin_in_other_methods": {"LDA": 1}, "next_configuration_eV": 0.64, "starts_tried": 30}, {"distance_Å": 0.6, "screening": 0.0443, "electrons": "30 σ, 29 π, 10 δ", "spin": 3, "S²": 3.76, "highest_filled_level_eV": -3.0, "dipole_D": -1.7, "starts_tried": 26}, {"distance_Å": 0.7, "screening": 0.0308, "electrons": "30 σ, 30 π, 9 δ", "spin": 3, "S²": 3.76, "highest_filled_level_eV": -3.69, "dipole_D": -1.33, "next_configuration_eV": 0.88, "starts_tried": 21}, {"distance_Å": 0.8, "screening": 0.0219, "electrons": "30 σ, 30 π, 9 δ", "spin": 3, "S²": 3.76, "highest_filled_level_eV": -3.19, "dipole_D": -0.71, "starts_tried": 20}, {"distance_Å": 0.9, "screening": 0.0162, "electrons": "30 σ, 31 π, 8 δ", "spin": 1, "S²": 0.76, "highest_filled_level_eV": -3.37, "dipole_D": -2.78, "next_configuration_eV": 0.2, "starts_tried": 14}, {"distance_Å": 1.0, "screening": 0.0122, "electrons": "30 σ, 31 π, 8 δ", "spin": 1, "S²": 0.76, "highest_filled_level_eV": -3.4, "dipole_D": -3.57, "starts_tried": 14}, {"distance_Å": 1.1, "screening": 0.00927, "electrons": "30 σ, 31 π, 8 δ", "spin": 1, "S²": 0.76, "highest_filled_level_eV": -3.39, "dipole_D": -4.26, "starts_tried": 14}, {"distance_Å": 1.2, "screening": 0.00702, "electrons": "30 σ, 31 π, 8 δ", "spin": 1, "S²": 0.76, "highest_filled_level_eV": -3.36, "dipole_D": -4.7, "starts_tried": 14}, {"distance_Å": 1.3, "screening": 0.00526, "electrons": "30 σ, 31 π, 8 δ", "spin": 1, "S²": 0.76, "highest_filled_level_eV": -3.36, "dipole_D": -4.89, "starts_tried": 12}, {"distance_Å": 1.4, "screening": 0.0039, "electrons": "30 σ, 31 π, 8 δ", "spin": 1, "S²": 0.76, "highest_filled_level_eV": -3.38, "dipole_D": -4.89, "starts_tried": 10}, {"distance_Å": 1.5, "screening": 0.00288, "electrons": "30 σ, 31 π, 8 δ", "spin": 1, "S²": 0.76, "highest_filled_level_eV": -3.43, "dipole_D": -4.78, "starts_tried": 9}, {"distance_Å": 1.6, "screening": 0.00213, "electrons": "30 σ, 31 π, 8 δ", "spin": 1, "S²": 0.76, "highest_filled_level_eV": -3.49, "dipole_D": -4.6, "starts_tried": 9}, {"distance_Å": 1.8, "screening": 0.00118, "electrons": "30 σ, 31 π, 8 δ", "spin": 1, "S²": 0.76, "highest_filled_level_eV": -3.63, "dipole_D": -4.11, "starts_tried": 9}, {"distance_Å": 2.0, "screening": 0.000699, "electrons": "30 σ, 31 π, 8 δ", "spin": 1, "S²": 0.76, "highest_filled_level_eV": -3.76, "dipole_D": -3.53, "starts_tried": 9}, {"distance_Å": 2.2, "screening": 0.000465, "electrons": "30 σ, 31 π, 8 δ", "spin": 1, "S²": 0.76, "highest_filled_level_eV": -3.89, "dipole_D": -2.93, "next_configuration_eV": 0.74, "starts_tried": 9}, {"distance_Å": 2.4, "screening": 0.000362, "electrons": "30 σ, 31 π, 8 δ", "spin": 1, "S²": 0.76, "highest_filled_level_eV": -4.01, "dipole_D": -2.36, "spin_in_other_methods": {"Hartree–Fock": 3, "MP2": 3}, "next_configuration_eV": 0.02, "starts_tried": 10}, {"distance_Å": 2.6, "screening": 0.000224, "electrons": "31 σ, 30 π, 8 δ", "spin": 3, "S²": 3.75, "highest_filled_level_eV": -4.43, "dipole_D": -1.75, "next_configuration_eV": 0.53, "starts_tried": 11}, {"distance_Å": 2.8, "screening": 0.000134, "electrons": "31 σ, 30 π, 8 δ", "spin": 3, "S²": 3.75, "highest_filled_level_eV": -4.88, "dipole_D": -1.25, "next_configuration_eV": 0.93, "starts_tried": 11}, {"distance_Å": 3.0, "screening": 7.78e-05, "electrons": "31 σ, 30 π, 8 δ", "spin": 3, "S²": 3.75, "highest_filled_level_eV": -5.21, "dipole_D": -0.87, "starts_tried": 11}, {"distance_Å": 3.25, "screening": 3.73e-05, "electrons": "31 σ, 30 π, 8 δ", "spin": 3, "S²": 3.75, "highest_filled_level_eV": -5.48, "dipole_D": -0.53, "starts_tried": 11}, {"distance_Å": 3.5, "screening": 1.62e-05, "electrons": "31 σ, 30 π, 8 δ", "spin": 3, "S²": 3.75, "highest_filled_level_eV": -5.64, "dipole_D": -0.32, "starts_tried": 11}, {"distance_Å": 3.75, "screening": 5.73e-06, "electrons": "31 σ, 30 π, 8 δ", "spin": 3, "S²": 3.75, "highest_filled_level_eV": -5.73, "dipole_D": -0.18, "starts_tried": 11}]}, "convergence_with_the_basis": [{"distance_Å": 0.4, "r²SCAN_eV": {"double_zeta": 3056.6, "triple_zeta": 3024.3, "quadruple_zeta": 3018.7}, "triple_over_quadruple_in_%": 0.2}, {"distance_Å": 0.8, "r²SCAN_eV": {"double_zeta": 368.7, "triple_zeta": 362.1, "quadruple_zeta": 361.4}, "triple_over_quadruple_in_%": 0.2}, {"distance_Å": 1.5, "r²SCAN_eV": {"double_zeta": 25.89, "triple_zeta": 25.39, "quadruple_zeta": 25.28}, "triple_over_quadruple_in_%": 0.4}, {"distance_Å": 2.2, "r²SCAN_eV": {"double_zeta": 2.929, "triple_zeta": 2.792, "quadruple_zeta": 2.765}, "triple_over_quadruple_in_%": 1.0}], "against_VASP": {"about": "How close VASP's PAW files can come. These are other runs than those above: r²SCAN without spin and with Fermi smearing of 0.3 eV, for the pair and its atoms, so that both codes treat spin and occupations alike. The values are free energies. VASP had its PBE-made files, a cubic box of 11 Å and the stated cutoff. Its error is against PySCF with all electrons, and includes those of its frozen cores, its overlapping spheres, its cutoff and its box, and that of PySCF's basis. The box's reached 3.5% in tests with Cs, at 3 eV. VASP's error is given as a percentage only where the all-electron repulsion is over 3 eV. A null is a run that didn't converge or finish, as VASP's may not where its spheres overlap far.", "values": [{"distance_Å": 0.9, "all_electrons_eV": 236.4, "VASP_eV": {"Ar and Sb at 400 eV": 220.0, "Ar_GW and Sb_sv_GW at 900 eV": 231.4}, "error_in_%": {"Ar and Sb at 400 eV": -6.9, "Ar_GW and Sb_sv_GW at 900 eV": -2.1}}, {"distance_Å": 1.0, "all_electrons_eV": 160.1, "VASP_eV": {"Ar and Sb at 400 eV": 168.8, "Ar_GW and Sb_sv_GW at 900 eV": 158.1}, "error_in_%": {"Ar and Sb at 400 eV": 5.5, "Ar_GW and Sb_sv_GW at 900 eV": -1.2}}, {"distance_Å": 1.1, "all_electrons_eV": 110.4, "VASP_eV": {"Ar and Sb at 400 eV": 123.6, "Ar_GW and Sb_sv_GW at 900 eV": 111.9}, "error_in_%": {"Ar and Sb at 400 eV": 12.0, "Ar_GW and Sb_sv_GW at 900 eV": 1.4}}, {"distance_Å": 1.2, "all_electrons_eV": 76.31, "VASP_eV": {"Ar and Sb at 400 eV": 86.17, "Ar_GW and Sb_sv_GW at 900 eV": 78.55}, "error_in_%": {"Ar and Sb at 400 eV": 12.9, "Ar_GW and Sb_sv_GW at 900 eV": 2.9}}, {"distance_Å": 1.3, "all_electrons_eV": 52.45, "VASP_eV": {"Ar and Sb at 400 eV": 58.74, "Ar_GW and Sb_sv_GW at 900 eV": 54.14}, "error_in_%": {"Ar and Sb at 400 eV": 12.0, "Ar_GW and Sb_sv_GW at 900 eV": 3.2}}, {"distance_Å": 1.4, "all_electrons_eV": 35.8, "VASP_eV": {"Ar and Sb at 400 eV": 39.63, "Ar_GW and Sb_sv_GW at 900 eV": 36.75}, "error_in_%": {"Ar and Sb at 400 eV": 10.7, "Ar_GW and Sb_sv_GW at 900 eV": 2.6}}, {"distance_Å": 1.5, "all_electrons_eV": 24.34, "VASP_eV": {"Ar and Sb at 400 eV": 26.61, "Ar_GW and Sb_sv_GW at 900 eV": 24.72}, "error_in_%": {"Ar and Sb at 400 eV": 9.3, "Ar_GW and Sb_sv_GW at 900 eV": 1.6}}, {"distance_Å": 1.6, "all_electrons_eV": 16.52, "VASP_eV": {"Ar and Sb at 400 eV": 17.82, "Ar_GW and Sb_sv_GW at 900 eV": 16.61}, "error_in_%": {"Ar and Sb at 400 eV": 7.9, "Ar_GW and Sb_sv_GW at 900 eV": 0.5}}, {"distance_Å": 1.8, "all_electrons_eV": 7.636, "VASP_eV": {"Ar and Sb at 400 eV": 7.986, "Ar_GW and Sb_sv_GW at 900 eV": 7.605}, "error_in_%": {"Ar and Sb at 400 eV": 4.6, "Ar_GW and Sb_sv_GW at 900 eV": -0.4}}, {"distance_Å": 2.0, "all_electrons_eV": 3.593, "VASP_eV": {"Ar and Sb at 400 eV": 3.658, "Ar_GW and Sb_sv_GW at 900 eV": 3.567}, "error_in_%": {"Ar and Sb at 400 eV": 1.8, "Ar_GW and Sb_sv_GW at 900 eV": -0.7}}, {"distance_Å": 2.2, "all_electrons_eV": 1.775, "VASP_eV": {"Ar and Sb at 400 eV": 1.772, "Ar_GW and Sb_sv_GW at 900 eV": 1.76}}]}, "run_times": ["a free atom's levels in PySCF, in r²SCAN and then Hartree–Fock, to choose its frozen core, 2 runs (1 atoms): 3 to 17 s each on 16 vCPUs (AMD EPYC).", "all-electron runs of a free atom in PySCF: a search of its configurations in r²SCAN, and then LDA, PBE0, ωB97M-V, Hartree–Fock, MP2 and CCSD(T), 2 runs (1 atoms): 6 to 137 s each on 16 vCPUs (AMD EPYC, Intel Xeon).", "all-electron runs of the pair at each distance in PySCF: a search of its configurations in r²SCAN, and then LDA, PBE0, ωB97M-V, Hartree–Fock, MP2 and CCSD(T) (2 atoms): 1,955 s on 32 vCPUs (AMD EPYC).", "a search of the pair's configurations, in all-electron Hartree–Fock in PySCF (2 atoms): 478 s on 16 vCPUs (AMD EPYC).", "all-electron r²SCAN single points without spin in PySCF, of the pair and its atoms (2 atoms): 62 s on 16 vCPUs (AMD EPYC)."]}